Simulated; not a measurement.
{"formula": "Tm2S3", "space_group": "R-3c", "property": "band gap", "method": {"name": "HSE06, without phonons or spin–orbit coupling", "program": "our DFT code", "known_error": "In our tests on six semiconductors with 4f electrons in the core, HSE06's gap was narrower than the measured one, mostly an edge of absorption, by 0.35 eV on average and by up to 0.6."}, "notes": ["HSE06's band edges were sought on its k-mesh, at points where the ground state's bands lie at or near their edges, and where its own levels pointed to a narrower gap. So a place that symmetry doesn't fix is usually taken from those bands, and is only rough.", "Real 4f levels can lie within the gap, and absorb light below it.", "Coordinates of k are in the reciprocal axes of the conventional cell.", "The remaining notes are on the crystal's structure and ground state.", "A real form can lie above another if it is made at high pressure or temperature. DFT can also misrank two forms, as r²SCAN puts rutile above anatase, and hcp Co above bcc.", "Tm is calculated as trivalent, with its 4f electrons held in the core, so their moment and levels are left out. Its PAW file is pslibrary's, regenerated with an added f projector that was set by agreement with VASP."], "caution": "The crystal's structure or ground state is in some doubt; see the notes after the results.", "structure": {"cell": {"a": 6.762, "c": 18.261}, "sites": [["Tm", "12c", 0, 0, 0.1506], ["S", "18e", 0.3031, 0, 0.25]], "relaxed_in": "r²SCAN", "starting_structure": "a measured one from the Crystallography Open Database"}, "values": {"band_gap_eV": 3.48, "gap_type": "indirect", "valence_top_at": "Γ", "conduction_bottom_at": "near k = (0.29, 0.29, 0)", "least_direct_gap_eV": 3.79, "least_direct_gap_at": "near k = (0.33, 0.28, 0.06)"}, "measured": ["Measured on Tm2S3 (cubic): band gap 2.43 eV."], "ground_state": {"method": "r²SCAN", "program": "our DFT code", "energy_above_hull_meV_per_atom": 14, "band_gap_eV": 2.91, "magnetic_order_without_4f_moments": "none"}, "notes_on_the_results": {"notes": ["The remaining notes are on the crystal's structure and ground state.", "The crystal lies 14 meV per atom above another structure of this formula, a measured one (COD 1537163) in space group Ia-3."]}, "run_times": {"this_property": ["Our DFT code, HSE06 single point with band energies (10 atoms, 50 k-points, bands at 5 k-points): 2.2 min on 16 vCPUs (AMD EPYC)."]}}